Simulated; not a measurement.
{"formula": "Ti2Nb6Pt", "space_group": "C2/m", "property": "Bader charges", "method": {"name": "r²SCAN, with Bader's analysis of the density", "program": "our DFT code", "known_error": "In our tests on over 100 crystals, our DFT code's and VASP's mean charges of an element differed by 0.01 e in the median, and by about 0.3 e at most, in perchlorates, where our DFT code's match a calculation with all the electrons."}, "notes": ["Sites are numbered by element in the order of the structure's list, and are given only where an element's atoms differ by 0.05 e or more.", "A Bader charge is not an oxidation state: in a salt it's usually smaller, and in an alloy it also counts how the atoms share the space.", "Our own script averages the atoms' charges, and gives any maximum of the density on a bond between two like atoms of a non-metal or metalloid to those atoms.", "Electrons between the atoms, as in an electride, count as an atom's unless the density has a maximum there.", "The values leave out spin–orbit coupling."], "values": {"mean_charges_e": {"Ti": 1.01, "Nb": 0.01, "Pt": -2.06}, "charges_of_unlike_sites_e": {"Nb1": 0.0, "Nb2": -0.07, "Nb3": 0.1}, "mean_basin_volumes_Å3": {"Ti": 11.6, "Nb": 18.0, "Pt": 24.4}}, "structure": {"cell": {"a": 13.469, "b": 4.692, "c": 5.35, "beta": 113.19}, "sites": [["Ti", "4i", 0.1116, 0, 0.5495], ["Nb", "4i", 0.2258, 0, 0.121], ["Nb", "4i", 0.3352, 0, 0.6657], ["Nb", "4i", 0.4472, 0, 0.2263], ["Pt", "2a", 0, 0, 0]], "relaxed_in": "r²SCAN", "starting_structure": "a calculated one from the Alexandria database"}, "ground_state": {"method": "r²SCAN", "program": "our DFT code", "energy_above_hull_meV_per_atom": 77, "magnetic_order": "none", "kind_of_order_is_decided_in_this_method": false}, "run_times": {"this_property": ["Our DFT code, r²SCAN single point with Bader charges (9 atoms, 576 k-points): 21 s on 16 vCPUs (AMD EPYC)."]}}